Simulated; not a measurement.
{"formula": "Nb3Ge", "space_group": "Pm-3n", "property": "relaxed structure and ground state", "method": {"name": "revPBE", "program": "dft", "in_general": "The crystal is relaxed with density functional theory in a plane-wave PAW code, using revPBE, a GGA functional, with spin. DFT starts from a learned potential's guess (PET-MAD or PET-OMat) where that lies near the starting structure, and from the starting structure too where the guess goes far. A few collinear magnetic orders are tried wherever a moment survives, and the relaxation keeps the starting symmetry unless such an order lowers it. All this is at 0 K, for perfectly ordered crystals, without zero-point energy, spin–orbit coupling, a Hubbard U or long-range dispersion forces."}, "structure": {"cell": {"a": 5.184}, "sites": [["Nb", "6c", 0.25, 0, 0.5], ["Ge", "2a", 0, 0, 0]], "relaxed_in": "revPBE", "starting_structure": "a calculated one from the Materials Project", "before_relaxation": {"space_group": "Pm-3n", "cell": {"a": 5.172}, "sites": [["Nb", "6c", 0.25, 0, 0.5], ["Ge", "2a", 0, 0, 0]]}}, "values": {"volume_Å3_per_atom": 17.42, "density_g_per_cm3": 8.37, "formation_energy_eV_per_atom": -0.279, "band_gap_eV": 0.0, "magnetic_order": "none"}, "notes_on_the_results": {"notes": ["Relaxed Nb₃Ge: space group Pm-3n, 8 atoms in the primitive cell, 17.42 Å³ per atom, 8.37 g/cm³", "Neighbours: Nb has 10 Nb (2 at 2.59 and 8 at 3.17 Å) and 4 Ge at 2.90 Å. Ge has 12 Nb at 2.90 Å [icosahedron].", "Formation energy: −0.279 eV per atom, from bcc Nb (space group Im-3m) and Ge (space group Fd-3m).", "Magnetism: no moments. No lower state came from starting with parallel or opposed spins.", "Band gap (revPBE): none, so it is a metal. The density of states at the Fermi level, averaged over about 0.1 eV, is 1.77 per eV per atom."]}, "run_times": {"this_calculation": ["revPBE single point, 11 runs: from 6 s (8 atoms, 256 k-points, light settings) to 24 s (16 atoms, 128 k-points, spin-polarised, light settings) on 4 vCPUs (Intel Xeon), summing to 2.5 min.", "revPBE relaxation (8 atoms, 7×7×7 k-mesh, 5 steps): 9 s on 4 vCPUs (Intel Xeon).", "revPBE single point with band energies, 2 runs (8 atoms, 500 k-points, bands at 78 k-points): 9 to 11 s each on 4 vCPUs (Intel Xeon).", "Together these used 12 vCPU-minutes."]}}